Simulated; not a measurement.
{"formula": "Mg3Ag2Ga3", "space_group": "Cmcm", "property": "electric field gradients and quadrupole couplings", "method": {"name": "r²SCAN", "program": "dft", "known_error": "In our tests on 74 crystals, 83 quadrupole couplings of various elements lay typically 10% from the measured ones, and within 25% four times in five, though small ones can be far off."}, "notes": ["The gradients are for atoms at rest. Vzz is the tensor's principal value of largest size. A coupling is the size of eQVzz/h, for the isotope's tabulated quadrupole moment Q (Stone, IAEA, INDC(NDS)-0833, 2021). A site's number counts its element's sites in the structure's order."], "caution": "Some of these results are doubtful; see the notes after them.", "values": {"sites": {"Mg1": {"Vzz_1e21_V_per_m2": 0.72, "asymmetry": 0.53, "isotope": "25Mg", "quadrupole_coupling_size_MHz": 3.49, "highest_NQR_line_MHz": 0.996}, "Mg2": {"Vzz_1e21_V_per_m2": 0.79, "asymmetry": 0.22, "isotope": "25Mg", "quadrupole_coupling_size_MHz": 3.78, "highest_NQR_line_MHz": 1.12}, "Ag": {"Vzz_1e21_V_per_m2": 6.36, "asymmetry": 0.12}, "Ga1": {"Vzz_1e21_V_per_m2": -1.5, "asymmetry": 0.61, "Vzz_axis": "along b (towards a neighbouring Mg)", "isotope": "69Ga", "quadrupole_coupling_size_MHz": 6.21, "highest_NQR_line_MHz": 3.29}, "Ga2": {"Vzz_1e21_V_per_m2": 7.28, "asymmetry": 0.13, "Vzz_axis": "towards a neighbouring Ag", "isotope": "69Ga", "quadrupole_coupling_size_MHz": 30.1, "highest_NQR_line_MHz": 15.1}}}, "structure": {"cell": {"a": 4.357, "b": 10.018, "c": 13.858}, "sites": [["Mg", "4c", 0, 0.164, 0.25], ["Mg", "8f", 0, 0.4232, 0.1127], ["Ag", "8f", 0, 0.2838, 0.605], ["Ga", "4c", 0, 0.8832, 0.25], ["Ga", "8f", 0, 0.1073, 0.0464]], "relaxed_in": "r²SCAN", "starting_structure": "a calculated one from the Alexandria database"}, "ground_state": {"method": "r²SCAN", "program": "dft", "energy_above_hull_meV_per_atom": 53, "magnetic_order": "none"}, "notes_on_the_results": {"notes": ["At Ga1, a coarser mesh of k-points changes the gradient by 9%.", "By Löwdin's projections, Ga1's p orbital along the axis of Vzz holds 1.11 electrons, and the two across it 1.07 each on average; Ga2's p orbital along the axis of Vzz holds 0.86 electrons, and the two across it 1.03 each on average. These counts move charge from anions to cations, so they compare only between sites with like neighbours, and to about 0.03 electron. In our tests an imbalance of under 0.2 electron followed the gradient poorly.", "At Mg1, Mg2 and Ag, a coarser mesh of k-points may change the gradient by up to a quarter, or by 0.04 × 10²¹ V/m² where it is small."]}, "run_times": {"this_property": ["r²SCAN single point with electric field gradients, 2 runs (16 atoms): 10 s (324 k-points) and 43 s (768 k-points) on 16 vCPUs.", "r²SCAN single point (16 atoms, 324 k-points): 34 s on 16 vCPUs (Intel Xeon).", "Together these used 23 vCPU-minutes."]}}